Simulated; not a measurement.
{"formula": "Ni3C", "space_group": "R-3c", "property": "surface energy and work function", "of": {"face": "(0 0 0 1)", "termination": "half a plane of C, with 3 Ni at 1.07 Å beneath it as cut"}, "method": {"name": "r²SCAN on a slab", "program": "dft", "known_error": "In our r²SCAN tests, work functions were 0.2 eV too low on average and up to 0.7 (37 faces of 16 crystals), and five elements' mean surface energies within 21% of measurement; compounds' are untested."}, "notes": ["The slab has no spin, so any moment that Ni would take up at the face is left out.", "The surface stress is rough: in our test on one face of a metal, it went from 0.8 to 1.9 N/m with the mesh and the thickness.", "The cut leaves half of one plane on each side, and a face that ends in a whole plane can have very different values.", "The cut breaks 50.2 Ni–Ni (2.60 to 2.63 Å) and 16.7 Ni–C (1.87 Å) bonds per nm², for the two new faces together.", "The slab is bare and stoichiometric. A learned potential (PET-OMat) chose its cut and starting positions, from which r²SCAN relaxed it. A reconstruction may have been missed, and no other thickness was tried."], "structure": {"cell": {"a": 4.551, "c": 12.817}, "sites": [["Ni", "18e", 0.3273, 0, 0.25], ["C", "6b", 0, 0, 0]], "relaxed_in": "r²SCAN", "starting_structure": "a calculated one from the Materials Project", "slab": {"atoms": 48, "thickness_A": 12.8, "surface_cell": {"a": 4.55, "b": 7.88, "gamma": 90.0}}}, "values": {"surface_energy_J_per_m2": 2.41, "work_function_eV": 5.42, "tensile_surface_stress_averaged_over_directions_N_per_m": 2.8, "outer_atoms_move_out_from_slab_middle_A": {"C": -0.2}}, "ground_state": {"method": "r²SCAN", "program": "dft", "energy_above_hull_meV_per_atom": 76, "magnetic_order": "none"}, "notes_on_the_results": {"notes": ["Another cut of this face gives 2.43 J/m², as the mean of its two sides."]}, "run_times": {"this_property": ["The learned potential PET-OMat, first guess at the structure, which DFT may not use (8 atoms): 7 s on 4 vCPUs (AMD EPYC).", "The learned potential PET-OMat, screening and relaxations of candidate slabs, 3 runs (at most 112 atoms): from 42 s (1 face) to 4.4 min (13 faces) on 16 vCPUs (Intel Xeon), summing to 5.8 min.", "r²SCAN relaxation in a fixed cell, 5 runs (cell with vacuum): from 44 s (24 atoms, 64 k-points, 4 steps) to 11 min (64 atoms, 32 k-points, 5 steps) on 16 vCPUs (AMD EPYC), summing to 29 min.", "r²SCAN single point, 8 runs: from 21 s (24 atoms, 144 k-points, cell with vacuum) to 3.7 min (64 atoms, 66 k-points, cell with vacuum) on 16 vCPUs (AMD EPYC), summing to 12 min.", "r²SCAN single point, 2 runs (8 atoms): 76 s (2,304 k-points) and 2.8 min (2,640 k-points) on 4 vCPUs (AMD EPYC).", "Together these used 13 vCPU-hours.", "These runs were for 5 cuts of its faces together."]}}